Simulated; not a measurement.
{"formula": "Fr2NaNpCl6", "space_group": "Fm-3m", "property": "magnetic ground state among collinear orders", "method": {"name": "r²SCAN+U (U = 1 eV on Np)", "program": "dft", "known_error": "Our tests don't give its error for the magnetic order of a compound of Np or Pu, and it can choose the wrong order, or give one to a crystal that really has none."}, "notes": ["The moments are spins alone, and a site's is that within a sphere whose radius is about 0.4 of its atom's shortest bond.", "The values with spin–orbit coupling rest on a further run, with no atom moved and the spins started along c. All the others leave it out. A small change in an actinide's spin doesn't show that the coupling matters little.", "Nearly all the compounds of Fr from which the hull is built are copies of like elements' compounds, so a missing competing phase is likelier than usual.", "The moments on neptunium are the spins alone, without the orbital moment, which opposes the spin and is usually as large or larger. The real moments on neptunium, and their order, may be quite different, or they may vanish.", "With spin–orbit coupling a gap in r²SCAN+U is usually too narrow, so it needn't be nearer the real one than the gap without."], "caution": "Some of these results are doubtful; see the notes after them.", "values": {"magnetic_order": "ferromagnetic", "kind_of_order_is_decided_in_this_method": false, "net_moment_μB_per_formula_unit": 4.0, "magnetisation_T": 0.14, "site_moments_μB": {"Np": 3.69}, "with_spin_orbit": {"sizes_of_spin_moments_μB": {"Np": 3.56}, "net_spin_moment_μB_per_formula_unit": 3.88}, "without_it_on_the_same_k_points": {"sizes_of_spin_moments_μB": {"Np": 3.69}, "net_spin_moment_μB_per_formula_unit": 4.0}, "list_of_orders": [{"order": "spins opposed in 2/3 of the Np–Np pairs at 7.75 Å and 2/3 at 7.80 Å", "energy_meV_per_magnetic_atom": -0.1}, {"order": "spins opposed in 2/3 of the Np–Np pairs at 7.75 Å and 1/3 at 7.80 Å", "energy_meV_per_magnetic_atom": 0.0}, {"order": "parallel spins", "energy_meV_per_magnetic_atom": 0}, {"order": "spins opposed in none of the Np–Np pairs at 7.75 Å and all at 7.80 Å", "energy_meV_per_magnetic_atom": 0.0}]}, "structure": {"cell": {"a": 10.998}, "sites": [["Fr", "8c", 0.25, 0.25, 0.25], ["Na", "4a", 0, 0, 0], ["Np", "4b", 0.5, 0.5, 0.5], ["Cl", "24e", 0.2509, 0, 0]], "relaxed_in": "r²SCAN+U (U = 1 eV on Np)", "starting_structure": "a guess, made by putting other elements into another crystal's structure, with its cell estimated from like compounds, by learned potentials and a fit to DFT's volumes"}, "ground_state": {"method": "r²SCAN+U", "program": "dft", "energy_above_hull_meV_per_atom": 0}, "notes_on_the_results": {"notes": ["By their coarse meshes of k-points, the list's energies can be several meV off.", "The magnetic order is undecided, since the lowest states are too close to rank with confidence. One of them has opposed spins and no net moment, and the values are for another. The spins lie 7.8 Å or more apart and hardly couple, so they would be paramagnetic at all but the lowest temperatures.", "This is the lowest state found from four collinear starts. The list's distances and energies, per Np, are from rougher runs with fewer k-points, on the structure relaxed from parallel spins. With the full k-points, and relaxed only where that promised a gain, the best other state lies within 0.1 meV per Np of it.", "An order of the f orbitals strains the crystal by up to 0.6% and shifts atoms by up to 0.02 Å, which is averaged out in the structure that is given.", "The electrons with a U may settle in several states, and this is the lowest that a search found in this cell. The orbitals with a U have less symmetry than the starting structure, and the atoms were free to follow. A run that starts from free atoms' orbitals, with high parallel spins, ends instead in another insulating state. Before DFT's relaxation, which may have begun from a structure that a learned potential had relaxed, that lies 76 meV per atom above the lowest state that a search of the orbitals finds."]}}